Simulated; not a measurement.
{"formula": "MnBr2Cl2", "space_group": "C2/c", "property": "altermagnetism and spin splitting", "method": {"name": "r²SCAN+U+rVV10 (U = 1.7 eV on Mn)", "program": "dft", "known_error": "Its classing of a given order agreed with a second analysis for all 137 antiferromagnets in our tests, so it is as sure as the calculated order and structure."}, "notes": ["The remaining notes are on the crystal's structure and ground state.", "In our tests on five chlorides and bromides, the gap in r²SCAN with a U was up to 1.5 eV too narrow.", "r²SCAN+U+rVV10 can choose the wrong magnetic order, or give one to a crystal that really has none."], "caution": "The crystal's structure or ground state is in some doubt; see the notes after the results.", "values": {"is_altermagnet": false, "largest_spin_moment_within_a_sphere_μB": 3.79}, "structure": {"cell": {"a": 10.293, "b": 8.936, "c": 6.47, "beta": 102.29}, "sites": [["Mn", "4e", 0, 0.0839, 0.25], ["Br", "8f", 0.1264, 0.3085, 0.3903], ["Cl", "8f", 0.1366, 0.0861, 0.9479]], "relaxed_in": "r²SCAN+U+rVV10 (U = 1.7 eV on Mn)", "starting_structure": "a calculated one, made by putting other elements into a structure from the Materials Project or the Crystallography Open Database and relaxing it with the learned potential PET-OMat"}, "ground_state": {"method": "r²SCAN+U+rVV10", "program": "dft", "energy_above_hull_meV_per_atom": 152, "magnetic_order": "antiferromagnetic"}, "notes_on_the_results": {"notes": ["In the calculated order, spins are opposed in all of the Mn–Mn pairs at 3.57 Å. The real crystal's pattern can be another.", "It isn't an altermagnet, since an inversion takes one spin's atoms to the other's, which makes the two spins' bands the same at every k-point. None of the orders that were searched is one.", "The remaining notes are on the crystal's structure and ground state.", "The crystal's relaxation moved far from the starting structure.", "The crystal's strongest bonds, judged by their lengths, formed chains before its relaxation, and now form a three-dimensional network."]}}